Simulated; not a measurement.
{"formula": "WB2", "space_group": "P6_3/mmc", "property": "the elastic constants, and the bulk, shear and Young's moduli", "method": {"name": "small strains, starting from the crystal as relaxed in revPBE", "program": "our DFT code", "run_in": "revPBE", "as_run": ["Our DFT code strained the relaxed crystal, in revPBE."], "in_general": "The cell is strained slightly along each independent direction, its atoms are relaxed, and the elastic constants are read from the stresses, in the ground state's own method and magnetic order. The moduli are Hill's means for a dense polycrystal at 0 K. They say how a perfect crystal gives at first, and nothing of when it yields or breaks. Our DFT code, VASP or ABINIT gives the forces and stresses, and our own scripts fit the constants to them. Outside our DFT code they also relax the atoms, and they correct VASP's stress for its cutoff.", "caveats": ["This compound was long called W₂B₅, but is now known to be W₂B₄."]}, "notes": ["Our DFT code strained the relaxed crystal, in revPBE."], "values": {"bulk_modulus_in_GPa": 315, "shear_modulus_in_GPa": 219, "Young's_modulus_in_GPa": 532}, "structure": {"cell": {"a": 3.028, "c": 14.097}, "sites": [["W", "4f", "1/3", "2/3", 0.6351], ["B", "2b", 0, 0, 0.25], ["B", "2c", "1/3", "2/3", 0.25], ["B", "4f", "1/3", "2/3", 0.023]], "relaxed_in": "revPBE", "starting_structure": "a calculated one from the Materials Project"}, "notes_on_the_results": {"notes": ["Elastic constants in GPa (atoms relaxed under strains of about 2%, x along a and y in the plane of a and b): C₁₁ = 579, C₁₂ = 144, C₁₃ = 183, C₃₃ = 663, C₄₄ = 220.", "A polycrystal, by Hill's mean: bulk modulus 315 GPa, shear modulus 219 GPa, Young's modulus 532 GPa, Poisson's ratio 0.22."]}, "run_times": {"this_calculation": ["Our DFT code, revPBE relaxation in a fixed cell for the elastic constants, 4 runs (12 atoms, 2,420 k-points, 4 steps): 6 to 62 s each on 16 vCPUs, summing to 1.9 min."]}}